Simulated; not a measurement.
{"formula": "BaLaNiS3", "space_group": "Cmcm", "property": "relaxed structure and formation energy", "method": {"name": "r²SCAN+rVV10", "program": "dft"}, "notes": ["A learned potential took the relaxation's first steps, and DFT finished it. No distortion of lower symmetry was looked for, except any that an order of spins or orbitals brings, so the crystal may be unstable against one.", "The hull is built from a list of measured and predicted phases of these elements, in the same method. Most of those were relaxed by a learned potential and then loosely by DFT, which in a few left the potential's cell as it was.", "In our tests the cohesive energies of 22 transition metals missed by 0.4 eV per atom on average, and a compound carries its elements' errors in proportion.", "A label such as S1 counts that element's sites, in the structure's order.", "Our list of phases has no other structure of this formula, so none was compared.", "Its gap is called direct or indirect in the zone of the magnetic cell, which is twice as large as the crystal's primitive cell and folds its bands.", "r²SCAN's large moments can open a gap in a chalcogenide or pnictide of Fe, Co or Ni that is really a metal, as FeSe is, though a real gap may also be over twice as wide.", "r²SCAN+rVV10 can choose the wrong magnetic order, or give one to a crystal that really has none."], "structure": {"cell": {"a": 4.161, "b": 12.903, "c": 10.945}, "sites": [["Ba", "4c", 0, 0.2592, 0.25], ["La", "4a", 0, 0, 0], ["Ni", "4c", 0, 0.5358, 0.25], ["S", "4c", 0, 0.9452, 0.25], ["S", "8f", 0, 0.3611, 0.5766]], "relaxed_in": "r²SCAN+rVV10", "before_relaxation": {"source": "a calculated one from the Alexandria database", "space_group": "Cmcm", "cell": {"a": 4.1, "b": 13.515, "c": 10.883}, "sites": [["Ba", "4c", 0, 0.2559, 0.25], ["La", "4a", 0, 0, 0], ["Ni", "4c", 0, 0.5268, 0.25], ["S", "4c", 0, 0.9372, 0.25], ["S", "8f", 0, 0.3658, 0.5818]]}}, "values": {"formation_energy_eV_per_atom": -1.915, "energy_above_hull_meV_per_atom": 60, "cohesive_energy_eV_per_atom": 5.35, "band_gap_eV": 0.45, "gap_is_direct": false, "least_direct_gap_eV": 0.52, "density_g_per_cm3": 4.87, "volume_Å3_per_atom": 24.48, "magnetic_order": "antiferromagnetic", "kind_of_order_is_decided_in_this_method": true, "net_moment_μB_per_formula_unit": 0.0, "dimensions_of_bonding": 3, "is_polar": false, "nearest_neighbours_Å": {"Ni–S": 2.32, "La–S": 2.83, "Ba–S": 3.18}, "neighbours": {"Ba": "8 S (2 at 3.18, 4 at 3.22 and 2 at 3.81 Å) and 3 Ni (2 at 3.55 and 1 at 3.57 Å) [1 more S at 4.05 Å]", "La": "6 S (2 at 2.83 and 4 at 2.87 Å) [LaS₆ octahedron, angles 83 to 97°]", "Ni": "4 S (2 at 2.32 and 2 at 2.39 Å) [NiS₄ tetrahedron, angles 106 to 121°]", "S1": "2 Ni at 2.39 Å (121° apart), 2 La at 2.83 Å and 2 Ba at 3.18 Å", "S2": "1 Ni at 2.32 Å, 2 La at 2.87 Å and 3 Ba (2 at 3.22 and 1 at 3.81 Å)"}, "shortest_distances_of_other_pairs_Å": {"La–Ni": 3.47}, "lowest_mixture_of_other_formulas": [{"formula": "BaLa2S4", "space_group": "Pnma", "share_of_atoms": 0.583, "formation_energy_eV_per_atom": -2.527, "structure_is_by_analogy": true}, {"formula": "Ni3S2", "space_group": "R32", "share_of_atoms": 0.208, "formation_energy_eV_per_atom": -0.445, "structure_is_from": "the Materials Project"}, {"formula": "BaS", "space_group": "Fm-3m", "share_of_atoms": 0.167, "formation_energy_eV_per_atom": -2.448, "structure_is_from": "the Materials Project"}, {"formula": "Ni", "share_of_atoms": 0.042}], "energy_above_that_mixture_meV_per_atom": 60}, "notes_on_the_results": {"notes": ["Through its 8 S, Ba shares faces with 2 Ba, edges with 4 Ba, 6 La and 3 Ni, and corners with 4 La and 4 Ni. Through its 6 S, La shares edges with 6 Ba, 2 La and 4 Ni, and corners with 4 Ba and 2 La (La–S–La 151°). Through its 4 S, Ni shares edges with 3 Ba and 4 La, and corners with 4 Ba and 2 Ni (Ni–S–Ni 121°).", "The formation energy is relative to bcc Ba, double hcp La, ferromagnetic fcc Ni and orthorhombic S₈."], "on_the_method": {"known_error": "On compounds with a large volume per atom in our tests, it missed measured formation enthalpies by 0.06 eV per atom and volumes by 1.7% on average. Its competing phases and elements may have used any of our builds. Put on one zero, their energies agreed within 0.13 meV per atom in nine of ten, but about one magnetic run in fifty ended in another state."}}, "run_times": {"relaxation_and_ground_state": ["The learned potential PET-OMat, first guess at the structure, which DFT may not use (12 atoms): 8 s on 4 vCPUs (AMD EPYC).", "r²SCAN+rVV10 single point, 2 runs (12 atoms): 17 s (180 k-points, light settings) and 23 s (48 k-points, spin-polarised) on 4 vCPUs (AMD EPYC).", "r²SCAN+rVV10 single point, 16 runs (spin-polarised): from 12 s (12 atoms, 180 k-points, light settings) to 60 s (24 atoms, 90 k-points) on 16 vCPUs (AMD EPYC), summing to 6.5 min.", "r²SCAN+rVV10 relaxation, 5 runs (spin-polarised): from 40 s (12 atoms, 162 k-points, 5 steps) to 3.3 min (24 atoms, 192 k-points, 4 steps) on 16 vCPUs (AMD EPYC), summing to 8.3 min.", "r²SCAN+rVV10 single point with band energies, 4 runs (24 atoms, 90 k-points, spin-polarised): from 46 s (bands at 15 k-points) to 98 s (bands at 155 k-points) on 16 vCPUs (AMD EPYC), summing to 4.1 min.", "Together these used 5.1 vCPU-hours."]}}